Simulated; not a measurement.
{"formula": "TaWS4", "space_group": "Amm2", "property": "electric field gradients and quadrupole couplings", "method": {"name": "r²SCAN+rVV10", "program": "our DFT code", "known_error": "In our tests on 74 crystals, 83 quadrupole couplings of various elements lay typically 10% from the measured ones, and within 25% four times in five, though small ones can be far off."}, "notes": ["The gradients are for atoms at rest. Vzz is the tensor's principal value of largest size. A coupling is the size of eQVzz/h, for the isotope's tabulated quadrupole moment Q (Stone, IAEA, INDC(NDS)-0833, 2021). A site's number counts its element's sites in the structure's order.", "Spin–orbit coupling is left out, which can move the gradients at and beside Ta and W. In our tests it moved some heavy elements' by next to nothing, and Bi's in Bi₂Se₃ by over half.", "We haven't compared a gradient at W with measurement, so the known error doesn't cover it."], "caution": "Some of these results are doubtful; see the notes after them.", "structure": {"cell": {"a": 3.26, "b": 12.371, "c": 5.635}, "sites": [["Ta", "2a", 0, 0, 0], ["W", "2b", 0.5, 0, 0.4917], ["S", "4d", 0, 0.1237, 0.6574], ["S", "4e", 0.5, 0.1263, 0.1651]], "relaxed_in": "r²SCAN+rVV10", "starting_structure": "a calculated one from the Open Quantum Materials Database"}, "values": {"sites": {"Ta": {"Vzz_1e21_V_per_m2": -14.6, "asymmetry": 0.1, "isotope": "181Ta", "quadrupole_coupling_size_MHz": 1121, "highest_NQR_line_MHz": 240}, "W": {"Vzz_1e21_V_per_m2": -15.8, "asymmetry": 0.13}, "S1": {"Vzz_1e21_V_per_m2": -5.37, "asymmetry": 0.62, "Vzz_axis": "at 60° to its shortest bond (to W)", "isotope": "33S", "quadrupole_coupling_size_MHz": 9.01, "highest_NQR_line_MHz": 4.78}, "S2": {"Vzz_1e21_V_per_m2": 3.78, "asymmetry": 0.71, "Vzz_axis": "at 25° to its shortest bond (to W)", "isotope": "33S", "quadrupole_coupling_size_MHz": 6.34, "highest_NQR_line_MHz": 3.43}}}, "ground_state": {"method": "r²SCAN+rVV10", "program": "our DFT code", "energy_above_hull_meV_per_atom": 16, "magnetic_order": "none"}, "repeats": [{"of": "a calculation of field gradients", "report": ["Electric field gradients at S, by VASP in r²SCAN+rVV10, for the crystal at rest. Vzz is the tensor's principal value of largest size, in 10²¹ V/m², and η its asymmetry. C_Q is the size of eQVzz/h, for ³³S, which has spin 3/2 and Q = −69.4 mb. Every atom is held where it was in our DFT code's calculation of the field gradients.", "S1: Vzz = −5.30 at 60° to its shortest bond (to W) and η = 0.62, so ³³S has C_Q = 8.89 MHz and its NQR line at 4.73 MHz.", "S2: Vzz = +3.75 at 25° to its shortest bond (to W) and η = 0.71, so ³³S has C_Q = 6.30 MHz and its NQR line at 3.40 MHz.", "Of these sites S1 counts, since its gradient is the largest.", "Vzz at other sites: Ta −15.6, W −16.1.", "Spin–orbit coupling is left out, which can move the gradients at and beside Ta and W.", "In our tests in r²SCAN, gradients of over 10²¹ V/m² differed between the two codes by 2.5% in the median, and by 14% or more at one site in ten.", "The number of sites follows from the structure, which the repeat holds, so it isn't checked."]}], "notes_on_the_results": {"notes": ["By Löwdin's projections, S1's p orbital along the axis of Vzz holds 1.56 electrons, and the two across it 1.41 each on average; S2's p orbital along the axis of Vzz holds 1.41 electrons, and the two across it 1.50 each on average. These counts move charge from anions to cations, so they compare only between sites with like neighbours, and to about 0.03 electron. In our tests an imbalance of under 0.2 electron followed the gradient poorly.", "At Ta and W, a coarser mesh of k-points may change the gradient by up to a quarter, or by 0.04 × 10²¹ V/m² where it is small.", "The remaining notes are on the crystal's structure and ground state.", "The crystal's relaxation moved far from the starting structure."]}, "run_times": {"this_property": ["Our DFT code, r²SCAN+rVV10 single point with electric field gradients, 2 runs (6 atoms): 17 s (1,728 k-points) and 21 s (3,600 k-points) on 16 vCPUs (Intel Xeon).", "Our DFT code, r²SCAN+rVV10 single point (6 atoms, 792 k-points): 39 s on 4 vCPUs (Intel Xeon).", "Together these used 13 vCPU-minutes."]}}